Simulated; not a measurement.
{"formula": "FeCu4Au5", "space_group": "P4/mmm", "property": "magnetocrystalline anisotropy and orbital moments", "method": {"name": "r²SCAN with spin–orbit coupling, in the projected form, by second variation, summed by tetrahedra", "program": "dft", "known_error": "On 20 ferromagnetic metals in our tests, given their measured structures and orders, it had the measured easy direction for 16 and the anisotropy constant within a factor of two for 10, but another order can reverse its sign. r²SCAN has no unique form for spins that can tilt. On 60 random magnets with small cells, in the DFT code but with smearing, older PAW data and coarser k-meshes, the spin–orbit part in its multicollinear form, which we trust less, differed from the projected form's by a median of 21%, and had the other sign for 6. In the projected form, second variation came within 10% of self-consistent runs for 56 of the 58 of those that had both."}, "notes": ["With so heavy an element, second variation can be a third off a self-consistent result.", "The anisotropy is for 0 K, and includes the dipolar energy. We haven't tested the orbital moments against measurements.", "An element's sites are numbered as they come in the structure.", "The remaining notes are on the crystal's structure and ground state.", "r²SCAN puts the magnetic metals Cr, Fe and Co too low in energy beside many of their compounds, so one that has been made can seem unstable, most of all where that element is among its competing phases.", "r²SCAN can give a metal moments that are too large, or that the real one lacks, and can choose the wrong order."], "structure": {"cell": {"a": 2.833, "c": 18.24}, "sites": [["Fe", "1a", 0, 0, 0], ["Cu", "2g", 0, 0, 0.203], ["Cu", "2g", 0, 0, 0.4009], ["Au", "1d", 0.5, 0.5, 0.5], ["Au", "2h", 0.5, 0.5, 0.103], ["Au", "2h", 0.5, 0.5, 0.3018]], "relaxed_in": "r²SCAN", "starting_structure": "a calculated one from the Alexandria database"}, "values": {"anisotropy_constant_MJ_per_m3": -1.58, "anisotropy_energy_meV_per_magnetic_atom": -1.4, "easy_plane_at_right_angles_to": "c", "direction_is_clear_of_the_k_point_error": true, "orbital_moments_μB": {"spins along c": {"Fe": 0.056, "Au2": 0.014}, "spins along a": {"Fe": 0.005, "Au2": 0.023}}}, "ground_state": {"method": "r²SCAN", "program": "dft", "energy_above_hull_meV_per_atom": 28, "magnetic_order": "antiferromagnetic", "kind_of_order_is_decided_in_this_method": false}, "notes_on_the_results": {"notes": ["In the calculated order, spins are parallel out to 18.14 Å, and opposed in all of the Fe–Fe pairs at 18.24 Å and in all at 18.46 Å. The real crystal's pattern can be another.", "Spin–orbit coupling is added to the collinear state by second variation. In r²SCAN the spin moments within atomic spheres are Fe ±3.23 μB.", "The spins lie in the plane at right angles to c. Along c they cost 1.45 meV per magnetic atom more, so K = −1.58 MJ/m³, to within about 0.05 from the k-points and how they are summed.", "In meV per magnetic atom, the energy along a less that along c is made of −1.21 from spin–orbit coupling in second variation with smearing, −0.08 from removing the smearing and −0.15 from the dipolar fields between the atoms (without a sample's shape). Half the change in each element's spin–orbit energy is Fe +0.77, Cu +0.07, Au −1.98. That splits what two elements cause together equally between them, and would add up to the first part if second order were exact.", "Orbital moments are means over a site's atoms, projected on orthogonalised (Löwdin) atomic orbitals, in second variation, and positive where parallel to the atom's spin.", "The dipolar part is summed over the spin density of the run without spin–orbit coupling. It leaves out each atom's field on itself, taking an atom to be all the points that lie nearest to it.", "In its projected form, r²SCAN sees the spin density only along the direction that is being tested, so a tilt of the spins away from that direction has no exchange field.", "The finest k-mesh has 4,563 points. The directions' energies are summed on it by tetrahedra, which have no smearing but converge more slowly with the k-mesh. The density, the spin and orbital moments and the elements' shares have a Gaussian smearing of 0.1 eV. The PAW data and the cutoff, of 561 eV, are the defaults of the DFT code."]}, "run_times": {"this_property": ["r²SCAN single point (20 atoms, 169 k-points, spin-polarised): 26 s on 8 vCPUs (Intel Xeon).", "NumPy and SciPy, dipolar sum over the spin density: 7 s on 8 vCPUs (Intel Xeon).", "r²SCAN single point with force-theorem magnetic anisotropy, continued from the converged state, 3 runs (20 atoms, 169 k-points, spin-polarised): from 1.9 min to 12 min (4,563-point k-mesh for the non-self-consistent bands) on 8 vCPUs (Intel Xeon), summing to 20 min.", "Together these used 2.8 vCPU-hours."]}}